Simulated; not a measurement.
{"formula": "CsYGeCl6", "space_group": "P312", "property": "band gap under pressure", "method": {"name": "r²SCAN+rVV10, from cells of slightly less and more volume with the shape and atoms relaxed, at 0 K", "program": "dft", "known_error": "In our tests of r²SCAN on nine mostly stiff crystals without moments, the gap's dE/d ln V was on average 1.0 eV from the measured one and its dE/dP 7 meV per GPa, though a soft crystal's error per GPa can be many times that."}, "notes": ["The remaining notes are on the crystal's structure and ground state.", "The gap of a halide in r²SCAN+rVV10 is typically 25 to 35% too narrow, by our tests."], "caution": "Some of these results are doubtful; see the notes after them.", "values": {"gap_slope_with_pressure_meV_per_GPa": null, "gap_slope_with_log_volume_eV": null, "least_direct_gap_slope_with_log_volume_eV": null, "hydrostatic_bulk_modulus_GPa": 12.8}, "structure": {"cell": {"a": 6.913, "c": 7.523}, "sites": [["Cs", "1a", 0, 0, 0], ["Y", "1d", "1/3", "2/3", 0.5], ["Ge", "1f", "2/3", "1/3", 0.5], ["Cl", "6l", 0.0023, 0.3766, 0.2983]], "relaxed_in": "r²SCAN+rVV10", "starting_structure": "a calculated one from the Alexandria database"}, "ground_state": {"method": "r²SCAN+rVV10", "program": "dft", "energy_above_hull_meV_per_atom": 63, "band_gap_eV": 4.31, "magnetic_order": "none"}, "notes_on_the_results": {"notes": ["With 2% less and more volume (steps of 0.02 in ln V), and the shape and atoms relaxed, the pressure changes by +0.25 and −0.26 GPa, which is a bulk modulus of 12.8 GPa. Each 1% of volume changes a by 0.02% and c by 0.97%.", "The r²SCAN+rVV10 gap changes by −56 meV when squeezed and by +46 meV when stretched. Those make no single slope. The squeezed side alone gives a dE/d ln V of 2.81 eV and the stretched side 2.31, and neither counts as a result.", "The least direct gap changes by −57 meV when squeezed and by +46 meV when stretched. Those make no single slope. The squeezed side alone gives a dE/d ln V of 2.87 eV and the stretched side 2.32, and neither counts as a result.", "Its elastic constants didn't settle whether the structure is mechanically stable, and these results are for it with its symmetry kept."]}, "run_times": {"this_property": ["r²SCAN+rVV10 relaxation in a fixed cell, 7 runs (9 atoms, 150 k-points): from 7 s (1 step) to 33 s (4 steps) on 16 vCPUs (Intel Xeon), summing to 1.8 min.", "r²SCAN+rVV10 single point with band energies, 3 runs (9 atoms, 48 k-points, bands at 37 k-points): 24 to 38 s each on 4 vCPUs (Intel Xeon), summing to 1.7 min.", "Together these used 35 vCPU-minutes."]}}